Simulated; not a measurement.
{"formula": "Cr2HfS4", "space_group": "C2/m", "property": "lattice thermal conductivity", "of": {"temperature_K": 600}, "method": {"name": "the phonons' Boltzmann equation with three-phonon, four-phonon and isotope scattering but none by electrons or spins, and wave-like tunnelling between branches, on forces from r²SCAN", "program": "The DFT code, phono3py 4.13 and FourPhonon 1.3, with our own scripts for the force constants", "known_error": "In our test on six metals, against the lattice's part in published calculations that have the electrons' scattering, three came within 15% and three were about 2 to 4 times too high, and four carbides and nitrides that we checked for their high values were 4 to 9 times too high."}, "notes": ["The crystal is taken as perfectly ordered, and any mixing of its elements on one kind of site, as in a solid solution, would usually lower the conductivity, and greatly if their masses differ widely.", "The conductivity is a mean over directions, for the perfect lattice as it is at 0 K, whether or not that survives to this temperature.", "The force constants were fitted to the forces in 206 randomly displaced supercells, without the long-range forces of Born charges, which need a gap.", "The forces are those of the ferromagnetic state that was calculated, at 0 K. Heat that the spins carry is left out, and so is their scattering of phonons. That scattering would lower the lattice's part, above all where the spins are disordered.", "In r²SCAN the crystal has no gap, or one of under 0.1 eV. Heat that electrons carry, which is most of a good metal's, is left out, and so is their scattering of phonons. In our test, InAs, InSb and black phosphorus, whose calculated gaps are under 0.1 eV, came within 13% of their measured conductivities. Cu, TiC and θ-TaN came within 15% of the lattice's part in published calculations that have that scattering, but W was 4 times as high. Al was about 2 to 3.5 times as high as published even without it. TiN, HfN, TaC and NbC, which were checked for their high values, were 4 to 9 times as high as published lattice parts.", "The strongest bonds set the cubic forces' share, which says little of a loosely held atom.", "The carriers' medians are weighted by the heat that each mode carries, and that of the free path needn't be the product of the other two. These medians follow whichever modes still carry the heat, so more scattering can raise them.", "Branches are counted from the lowest at each wavevector.", "The phonons' mesh has 1,530 wavevectors, and a listed mode's share of the heat is that of all its equivalent wavevectors together. The modes nearest Γ also stand for the longer waves that the mesh misses, so their shares, and those of the lowest frequencies, depend on the mesh.", "Tunnelling between branches is in the conductivity, and is left out of the shares of the heat and of the medians.", "An element's sites are numbered in the order in which the structure lists them.", "The heat capacity and the diffusivity too are the vibrations' alone.", "The supercells' electrons are smeared by 0.2 eV, which weakens any anomaly that comes from the Fermi surface.", "Wavevectors q are in the reciprocal axes of the conventional cell.", "The values leave out spin–orbit coupling.", "The remaining notes are on the crystal's structure and ground state.", "Without a U, r²SCAN can turn an insulating sulfide or selenide with moments into a metal, as r²SCAN did GaV₄S₈ in our tests, though most such metals had no gap in HSE06 either.", "r²SCAN can give a metal moments that are too large, or that the real one lacks, and can choose the wrong order.", "r²SCAN puts the magnetic metals Cr, Fe and Co too low in energy beside many of their compounds, so this crystal's energy above the hull may be too high."], "caution": "Some of these results are doubtful; see the notes after them.", "values": {"conductivity_W_per_m_K": 1.6, "conductivity_by_axis_W_per_m_K": {"a": 1.5, "b": 1.8, "c": 1.3}, "principal_conductivities_W_per_m_K": [1.3, 1.7, 1.8], "isotopically_pure_conductivity_W_per_m_K": 1.6, "conductivity_in_100_nm_grains_W_per_m_K": 1.3, "conductivity_by_axis_within_one_100_nm_grain_W_per_m_K": {"a": 1.1, "b": 1.6, "c": 0.97}, "frequency_below_which_heat_is_carried_in_100_nm_grains_cm-1": {"50%": 59, "90%": 148}, "percent_of_heat_by_the_lowest_three_branches_in_100_nm_grains": 78, "lattice_thermal_diffusivity_mm2_per_s": 0.72, "isochoric_heat_capacity_MJ_per_m3_K": 2.19, "heat_carriers": {"median_free_path_nm": 13, "median_speed_km_per_s": 2.7, "median_lifetime_ps": 4.1, "percent_of_heat_capacity_that_carries_half_the_heat": 0.64}, "frequency_below_which_heat_is_carried_cm-1": {"50%": 50, "90%": 135}, "percent_of_heat_by_frequency_cm-1": {"0 to 20": 10, "20 to 40": 28, "40 to 60": 22, "60 to 80": 14, "80 to 100": 8, "100 to 120": 3, "120 to 140": 4, "140 to 160": 3, "160 to 180": 1, "over 180": 4}, "percent_of_heat_by_branch": {"1": 22, "2": 34, "3": 26, "4": 5, "5": 3, "6": 2, "7 to 21": 7}, "modes_that_carry_the_most_heat": [{"branch": 3, "at": "q = (1/5, 0, 0)", "equivalent_wavevectors": 2, "frequency_cm-1": 30, "speed_km_per_s": 5.3, "lifetime_ps": 28, "percent_of_heat": 4.3}, {"branch": 2, "at": "q = (1/5, 0, −1/9)", "equivalent_wavevectors": 2, "frequency_cm-1": 18, "speed_km_per_s": 2.8, "lifetime_ps": 57, "percent_of_heat": 2.7}, {"branch": 2, "at": "q = (1/5, 1/17, 0)", "equivalent_wavevectors": 4, "frequency_cm-1": 25, "speed_km_per_s": 3.3, "lifetime_ps": 26, "percent_of_heat": 2.7}, {"branch": 3, "at": "q = (0, 1/17, 0)", "equivalent_wavevectors": 2, "frequency_cm-1": 30, "speed_km_per_s": 5.1, "lifetime_ps": 18, "percent_of_heat": 2.6}, {"branch": 2, "at": "q = (0, 1/17, 1/9)", "equivalent_wavevectors": 4, "frequency_cm-1": 28, "speed_km_per_s": 3.2, "lifetime_ps": 24, "percent_of_heat": 2.4}, {"branch": 1, "at": "q = (1/5, 0, −1/9)", "equivalent_wavevectors": 2, "frequency_cm-1": 17, "speed_km_per_s": 2.7, "lifetime_ps": 49, "percent_of_heat": 2.1}, {"branch": 3, "at": "q = (1/5, 1/17, −1/9)", "equivalent_wavevectors": 4, "frequency_cm-1": 42, "speed_km_per_s": 4.7, "lifetime_ps": 9.4, "percent_of_heat": 2.0}, {"branch": 3, "at": "q = (0, 0, 1/9)", "equivalent_wavevectors": 2, "frequency_cm-1": 34, "speed_km_per_s": 5.2, "lifetime_ps": 12, "percent_of_heat": 2.0}], "heat_capacity_weighted_anharmonic_linewidth_percent_of_frequency": 6.2, "cubic_forces_at_classical_thermal_displacements_percent_of_harmonic": 28, "four_phonon_percent_of_heat_carrying_phonons_scattering": 9, "tunnelling_percent_of_conductivity": 13}, "structure": {"cell": {"a": 13.246, "b": 3.529, "c": 6.223, "beta": 117.54}, "sites": [["Cr", "4i", 0.2631, 0, 0.2794], ["Hf", "2a", 0, 0, 0], ["S", "4i", 0.1292, 0, 0.4519], ["S", "4i", 0.3645, 0, 0.0255]], "relaxed_in": "r²SCAN", "starting_structure": "a guess, made by putting other elements into another crystal's structure, and relaxing or resizing it with learned potentials"}, "ground_state": {"method": "r²SCAN", "program": "dft", "energy_above_hull_meV_per_atom": 63, "magnetic_order": "ferromagnetic"}, "notes_on_the_results": {"notes": ["The direction of the lowest principal value lies 11° from c.", "The conductivity would be 9% higher without four-phonon scattering, and 1% lower in the relaxation-time approximation.", "Our own correction for the longest sound waves, which phono3py's mesh samples poorly, gives 12% of the conductivity.", "The grains' walls are taken to scatter every phonon. The conductivity in grains includes 0.21 W/(m K) of tunnelling, which was calculated again with the walls' scattering added to the modes' widths. The values by axis within one grain include tunnelling.", "Tunnelling isn't calculated again for the mean values without four-phonon scattering and with one isotope of each element, but is held at 0.21 W/(m K).", "By the fitted force constants, the lowest optical mode at Γ is 92 cm⁻¹, moving the atoms mostly along b, with 43% of its kinetic energy on Hf, 34% on Cr and 24% on S (22% on S1); and the lowest mode of the waves that double the cell, at q = (1, 0, 1/2), is 49 cm⁻¹, with 54% of its kinetic energy on Hf, 23% on S (15% on S1) and 23% on Cr. A mode can be low because its atoms are heavy, so these shares needn't show which atom is held most loosely.", "At 600 K its phonons are strongly damped. Heat then also shifts their frequencies, which is left out, and can change the value by a third or more.", "A separate calculation of its harmonic spectrum, by frozen waves, found no imaginary mode at its own wavevectors."]}, "run_times": {"this_property": ["Drawing of randomly displaced supercells: 2 s on 4 vCPUs (AMD EPYC).", "r²SCAN single point, 210 runs (spin-polarised): from 15 s (21 atoms, 36 k-points) to 1.8 min (35 atoms, 42 k-points) on 16 vCPUs, summing to 2.0 h.", "phono3py and FourPhonon, phonon Boltzmann transport with three-phonon scattering and randomly sampled four-phonon processes, after a fit of force constants to given forces (7 atoms, 1,530 three-phonon q-points): 5.7 min on 16 vCPUs (AMD EPYC).", "Together these used 33 vCPU-hours."]}}